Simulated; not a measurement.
{"formula": "Sn5Sb4As", "space_group": "I4/mmm", "property": "Bader charges", "method": {"name": "r²SCAN+rVV10, with Bader's analysis of the density", "program": "our DFT code", "known_error": "In our tests on over 100 crystals, our DFT code's and VASP's mean charges of an element differed by 0.01 e in the median, and by about 0.3 e at most, in perchlorates, where our DFT code's match a calculation with all the electrons."}, "notes": ["Sites are numbered by element in the order of the structure's list, and are given only where an element's atoms differ by 0.05 e or more.", "A Bader charge is not an oxidation state: in a salt it's usually smaller, and in an alloy it also counts how the atoms share the space.", "Our own script averages the atoms' charges, and gives any maximum of the density on a bond between two like atoms of a non-metal or metalloid to those atoms.", "Electrons between the atoms, as in an electride, count as an atom's unless the density has a maximum there.", "The values leave out spin–orbit coupling."], "structure": {"cell": {"a": 4.276, "c": 30.084}, "sites": [["Sn", "2a", 0, 0, 0], ["Sn", "4e", 0, 0, 0.2013], ["Sn", "4e", 0, 0, 0.4057], ["Sb", "4e", 0, 0, 0.0996], ["Sb", "4e", 0, 0, 0.302], ["As", "2b", 0, 0, 0.5]], "relaxed_in": "r²SCAN+rVV10", "starting_structure": "a calculated one from the Alexandria database"}, "values": {"mean_charges_e": {"Sn": 0.44, "Sb": -0.36, "As": -0.74}, "charges_of_unlike_sites_e": {"Sn1": 0.58, "Sn2": 0.37, "Sn3": 0.44}, "mean_basin_volumes_Å3": {"Sn": 24.7, "Sb": 30.9, "As": 27.9}}, "ground_state": {"method": "r²SCAN+rVV10", "program": "our DFT code", "energy_above_hull_meV_per_atom": 23, "magnetic_order": "none"}, "run_times": {"this_property": ["Our DFT code, r²SCAN+rVV10 single point with Bader charges (10 atoms, 324 k-points): 53 s on 4 vCPUs (Intel Xeon)."]}}